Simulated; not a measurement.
{"formula": "LiTlSrCl4", "space_group": "P2_1/m", "property": "electric field gradients and quadrupole couplings", "method": {"name": "r²SCAN+rVV10", "program": "dft", "known_error": "In our tests on 74 crystals, 83 quadrupole couplings of various elements lay typically 10% from the measured ones, and within 25% four times in five, though small ones can be far off."}, "notes": ["The gradients are for atoms at rest. Vzz is the tensor's principal value of largest size. A coupling is the size of eQVzz/h, for the isotope's tabulated quadrupole moment Q (Stone, IAEA, INDC(NDS)-0833, 2021). A site's number counts its element's sites in the structure's order.", "Spin–orbit coupling is left out, which can move the gradients at and beside Tl. In our tests it moved some heavy elements' by next to nothing, and Bi's in Bi₂Se₃ by over half.", "We haven't compared a gradient at Tl with measurement, so the known error doesn't cover it.", "The remaining notes are on the crystal's structure and ground state.", "Without spin–orbit coupling, the gap in r²SCAN+rVV10 of a halide of Tl or Pb is typically about 10% too narrow.", "With spin–orbit coupling a gap in r²SCAN+rVV10 is usually too narrow, so it needn't be nearer the real one than the gap without."], "values": {"sites": {"Li": {"Vzz_1e21_V_per_m2": -0.045, "asymmetry": 0.46, "isotope": "7Li", "quadrupole_coupling_size_MHz": 0.043, "highest_NQR_line_MHz": 0.022}, "Tl": {"Vzz_1e21_V_per_m2": -6.04, "asymmetry": 0.43}, "Sr": {"Vzz_1e21_V_per_m2": 4.45, "asymmetry": 0.6, "isotope": "87Sr", "quadrupole_coupling_size_MHz": 32.8, "highest_NQR_line_MHz": 5.31}, "Cl1": {"Vzz_1e21_V_per_m2": 2.05, "asymmetry": 0.07, "Vzz_axis": "towards a neighbouring Li", "isotope": "35Cl", "quadrupole_coupling_size_MHz": 4.05, "highest_NQR_line_MHz": 2.02}, "Cl2": {"Vzz_1e21_V_per_m2": 1.55, "asymmetry": 0.33, "Vzz_axis": "towards a neighbouring Li", "isotope": "35Cl", "quadrupole_coupling_size_MHz": 3.06, "highest_NQR_line_MHz": 1.56}, "Cl3": {"Vzz_1e21_V_per_m2": -3.2, "asymmetry": 0.15, "Vzz_axis": "at 20° to its shortest bond (to Li)", "isotope": "35Cl", "quadrupole_coupling_size_MHz": 6.33, "highest_NQR_line_MHz": 3.18}}}, "structure": {"cell": {"a": 6.744, "b": 6.728, "c": 8.623, "beta": 109.21}, "sites": [["Li", "2e", 0.2173, 0.25, 0.3014], ["Tl", "2e", 0.7332, 0.25, 0.9368], ["Sr", "2e", 0.7705, 0.25, 0.4449], ["Cl", "2e", 0.4218, 0.25, 0.1367], ["Cl", "2e", 0.4259, 0.25, 0.5764], ["Cl", "4f", 0.0153, 0.4949, 0.7257]], "relaxed_in": "r²SCAN+rVV10", "starting_structure": "a calculated one from the Alexandria database"}, "ground_state": {"method": "r²SCAN+rVV10", "program": "dft", "energy_above_hull_meV_per_atom": 54, "magnetic_order": "none"}, "notes_on_the_results": {"notes": ["By Löwdin's projections, Cl1's p orbital along the axis of Vzz holds 1.84 electrons, and the two across it 1.86 each on average; Cl2's p orbital along the axis of Vzz holds 1.83 electrons, and the two across it 1.86 each on average; Cl3's p orbital along the axis of Vzz holds 1.89 electrons, and the two across it 1.83 each on average. These counts move charge from anions to cations, so they compare only between sites with like neighbours, and to about 0.03 electron. In our tests an imbalance of under 0.2 electron followed the gradient poorly."]}, "run_times": {"this_property": ["r²SCAN+rVV10 single point with electric field gradients (14 atoms, 96 k-points): 13 s on 16 vCPUs (Intel Xeon).", "r²SCAN+rVV10 single point (14 atoms, 96 k-points): 17 s on 16 vCPUs (Intel Xeon).", "Together these used 8.0 vCPU-minutes."]}}